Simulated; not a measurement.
{"formula": "Mg2Ag8In", "space_group": "Imm2", "property": "electric field gradients and quadrupole couplings", "method": {"name": "r²SCAN", "program": "dft", "known_error": "In our tests on 74 crystals, 83 quadrupole couplings of various elements lay typically 10% from the measured ones, and within 25% four times in five, though small ones can be far off."}, "notes": ["The gradients are for atoms at rest. Vzz is the tensor's principal value of largest size. A coupling is the size of eQVzz/h, for the isotope's tabulated quadrupole moment Q (Stone, IAEA, INDC(NDS)-0833, 2021). A site's number counts its element's sites in the structure's order.", "Spin–orbit coupling is left out, which can move the gradients at and beside In. In our tests it moved some heavy elements' by next to nothing, and Bi's in Bi₂Se₃ by over half."], "caution": "Some of these results are doubtful; see the notes after them.", "values": {"sites": {"Mg": {"Vzz_1e21_V_per_m2": 1.19, "asymmetry": 0.6, "isotope": "25Mg", "quadrupole_coupling_size_MHz": 5.71, "highest_NQR_line_MHz": 1.61}, "Ag1": {"Vzz_1e21_V_per_m2": 3.98, "asymmetry": 0.22}, "Ag2": {"Vzz_1e21_V_per_m2": -0.93, "asymmetry": 0.14}, "Ag3": {"Vzz_1e21_V_per_m2": 2.32, "asymmetry": 0.24}, "Ag4": {"Vzz_1e21_V_per_m2": 4.55, "asymmetry": 0.07}, "Ag5": {"Vzz_1e21_V_per_m2": -4.08, "asymmetry": 0.84}, "In": {"Vzz_1e21_V_per_m2": 5.4, "asymmetry": 0.99, "isotope": "115In", "quadrupole_coupling_size_MHz": 101, "highest_NQR_line_MHz": 15.4}}}, "structure": {"cell": {"a": 4.44, "b": 12.622, "c": 7.242}, "sites": [["Mg", "4d", 0, 0.35, 0], ["Ag", "2a", 0, 0, 0.4954], ["Ag", "2b", 0, 0.5, 0.281], ["Ag", "4d", 0, 0.1539, 0.7833], ["Ag", "4d", 0, 0.1961, 0.2858], ["Ag", "4d", 0, 0.3462, 0.5645], ["In", "2a", 0, 0, 0.0882]], "relaxed_in": "r²SCAN", "starting_structure": "a calculated one from the Alexandria database"}, "ground_state": {"method": "r²SCAN", "program": "dft", "energy_above_hull_meV_per_atom": 43, "magnetic_order": "none"}, "notes_on_the_results": {"notes": ["At In, a coarser mesh of k-points changes the gradient by 21%.", "By Löwdin's projections, In's p orbital along the axis of Vzz holds 0.88 electrons, and the two across it 0.97 each on average. These counts move charge from anions to cations, so they compare only between sites with like neighbours, and to about 0.03 electron. In our tests an imbalance of under 0.2 electron followed the gradient poorly.", "At Mg, Ag1, Ag2, Ag3, Ag4 and Ag5, a coarser mesh of k-points may change the gradient by up to a quarter, or by 0.04 × 10²¹ V/m² where it is small.", "Where the asymmetry is near 1, Vzz's sign and axis say little."]}, "run_times": {"this_property": ["r²SCAN single point with electric field gradients (11 atoms, 960 k-points): 31 s on 16 vCPUs (Intel Xeon).", "r²SCAN single point with electric field gradients (11 atoms, 480 k-points): 61 s on 4 vCPUs (Intel Xeon).", "r²SCAN single point (11 atoms, 480 k-points): 1.7 min on 4 vCPUs (Intel Xeon).", "Together these used 19 vCPU-minutes."]}}